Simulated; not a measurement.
{"molecule": "ZnCl2(C2H4)", "what": "The cross section and rate for the ionisation of dichloro(ethylene)zinc by electrons, with its polarisability, in the gas", "formula": "C2H4Cl2Zn", "ligands": {"C2H4": "ethylene"}, "about": "Each species is calculated as one molecule in vacuum, in its lowest form found. Molecules are chosen to fill series, and some have never been made.", "series": ["The ions of MCl2(C2H4), in the gas", "The ions of ZnCl2L (L neutral), in the gas"], "method": {"structure": "The lowest form found of the neutral, a singlet, from starts that the learned potential OrbMol-v2 proposed. It was relaxed in ωB97X-D3(BJ), in PySCF.", "cross_section": "The binary-encounter-Bethe (BEB) model of Kim and Rudd (Phys. Rev. A 50, 3954), a formula with no fitted constant, on the binding and kinetic energies of Hartree–Fock orbitals from PySCF 2.15.1. Those are in def2-TZVP. The level with the largest share (95%) of the orbital that ωB97X-D3(BJ)'s ion lacks is moved to ωB97M-V's vertical ionisation energy, as is any that lies above that, and the others keep Hartree–Fock's energies, which are often too deep. The rates depend strongly on those levels, so they're rougher than the peak. It's the total over all the ions that a collision gives, but leaves out excitation followed by autoionisation. Orbitals of like energies are listed together. Atoms beyond Ne have that basis uncontracted, and SBKJC core potentials, after Huo and Kim (Chem. Phys. Lett. 319, 576). Ionisation from those cores is left out.", "on_G₀W₀'s_levels": "The same sum, on ωB97X-D3(BJ)'s orbitals in that basis, with their binding energies from PySCF's G₀W₀ (density-fitted, by analytic continuation), and with no level moved. Each estimates a band of the photoelectron spectrum, without spin–orbit coupling, though beyond about 20 eV a real band often breaks up into satellites. Levels that DFT puts deeper than 40 eV only keep DFT's energies, and are marked so. A level's make-up is Löwdin's, in the free atoms' orbitals.", "dipole_and_polarisability": "ωB97M-V without its VV10 term, in PySCF, with all electrons in x2c-TZVPPall and diffuse functions. The polarisability is the electronic part alone, from the dipole in small static fields."}, "checks_against_measurements": ["On 13 measured peak cross sections of main-group molecules (etchants, CO2 and halides of Si, Ga, Ge and Sn), BEB on Hartree–Fock's levels is off by a mean of 1.54 Å² (20.6%), and it misses the limits that were set beforehand (20% in values, 50% in their differences, and 85% of those with the right sign). Its mean signed error is -9.8%, and its largest is 3.71 Å². Its differences between related molecules are 38% off, and 10 of the 11 that are clearly not zero have the right sign. On those 13, BEB on G₀W₀'s levels is off by 22.7%, and misses the limits too. On 7 more (alcohols, oxides of nitrogen and C2H2), which are too few to judge, the two are off by 12.5% and 20.6%, or 16.1% and 19.5% with a rough value for SiMe4.", "The rates, and the cross sections away from the peak, aren't checked.", "On 240 measured photoelectron bands up to 20 eV, of 50 small closed-shell molecules with no metal (matched in order), G₀W₀ is off by a mean of 0.24 eV (1.6%) and at most 1.0 eV, which passes the limit of 3% that was set beforehand. On 58 measured first bands of closed shells, many with heavy atoms, G₀W₀ is off by a mean of 0.15 eV (1.3%) and at most 0.5 eV, which passes the limit of 3% that was set beforehand. Radicals' aren't checked.", "On 16 measured polarisabilities (of hydrides, halides, three metallocenes and OsO4), ωB97M-V is off by a mean of 0.31 Å³ (3.6%), which passes the limit of 6% that was set beforehand, as do its trends. It had no case like this one, so this counts as unchecked."], "vertical_ionisation_energy_eV": {"ωB97M-V": 10.81, "PBE0-D3(BJ)": 10.37, "r²SCAN-D4": 10.1, "B2GP-PLYP-D3(BJ)": 10.7, "CCSD(T)": 11.0}, "Hartree–Fock_orbitals_[binding_eV,kinetic_eV,electrons]": [[11.4, 34.2, 2, "moved to the ionisation energy"], [11.8, 28.2, 4], [12.2, 21.9, 2], [12.8, 24.6, 4], [14.3, 26.7, 2], [15.3, 29.1, 2], [17.5, 35.1, 2], [19.1, 27.0, 2], [22.7, 214.3, 2], [22.9, 292.6, 8], [23.3, 121.5, 2], [28.4, 16.8, 2], [28.8, 26.1, 2], [30.0, 40.3, 2], [107.5, 151.1, 6], [159.7, 79.1, 2], [307.2, 435.9, 4]], "BEB_cross_section_Å²": {"12 eV": 0.165, "15 eV": 1.77, "20 eV": 4.81, "30 eV": 9.06, "50 eV": 12.7, "70 eV": 13.5, "100 eV": 13.2, "200 eV": 10.7, "500 eV": 6.49, "1000 eV": 4.03}, "its_peak": {"eV": 75, "Å²": 13.5}, "BEB_rate_coefficient_for_Maxwellian_electrons_m³_per_s": {"kT = 2 eV": {"value": 2.3e-16, "with_the_methods'_highest_and_lowest_ionisation_energies": [2.3e-16, 2.7e-16]}, "kT = 3 eV": {"value": 2.3e-15, "with_the_methods'_highest_and_lowest_ionisation_energies": [2.2e-15, 2.5e-15]}, "kT = 5 eV": {"value": 1.7e-14, "with_the_methods'_highest_and_lowest_ionisation_energies": [1.6e-14, 1.7e-14]}, "kT = 10 eV": {"value": 9.1e-14, "with_the_methods'_highest_and_lowest_ionisation_energies": [9e-14, 9.3e-14]}}, "on_G₀W₀'s_levels": {"G₀W₀_levels_[binding_eV,kinetic_eV,electrons,make-up]": [[11.0, 39.6, 2, "69% Cl 3p, 26% C 2p"], [11.2, 33.9, 4, "98% Cl 3p"], [11.6, 22.3, 2, "97% Cl 3p"], [12.2, 30.6, 2, "59% Cl 3p, 35% C 2p"], [12.3, 27.0, 2, "96% Cl 3p"], [13.8, 33.1, 2, "40% Cl 3p, 33% C 2p"], [14.5, 29.8, 2, "51% C 2p, 47% H 1s"], [16.2, 37.3, 2, "69% C 2p, 25% H 1s"], [17.6, 74.8, 2, "54% C 2p, 23% H 1s"], [18.1, 268.6, 6, "88% Zn 3d"], [18.1, 300.8, 4, "98% Zn 3d"], [21.0, 36.7, 2, "35% H 1s, 34% C 2s"], [24.1, 16.0, 2, "98% Cl 3s"], [24.5, 20.9, 2, "85% Cl 3s"], [26.1, 40.3, 2, "64% C 2s, 21% H 1s"], [91.6, 150.4, 6, "100% Zn 3p", "DFT's"], [138.8, 78.7, 2, "100% Zn 3s", "DFT's"], [281.1, 435.4, 4, "99% C 1s", "DFT's"]], "BEB_cross_section_Å²": {"12 eV": 0.288, "15 eV": 2.08, "20 eV": 5.28, "30 eV": 9.95, "50 eV": 13.8, "70 eV": 14.7, "100 eV": 14.4, "200 eV": 11.7, "500 eV": 7.2, "1000 eV": 4.49}, "its_peak": {"eV": 76, "Å²": 14.7}, "BEB_rate_coefficient_for_Maxwellian_electrons_m³_per_s": {"kT = 2 eV": 2.8e-16, "kT = 3 eV": 2.6e-15, "kT = 5 eV": 1.8e-14, "kT = 10 eV": 1e-13}, "agreement": "Its first level, at 11.01 eV, is 2% above ωB97M-V's vertical ionisation energy without its spin–orbit shift. Its peak is 9% above that on Hartree–Fock's levels, and its rate at kT = 3 eV is 15% above theirs."}, "in_ωB97M-V": {"dipole_moment_D": 3.78, "mean_polarisability_Å³": 11.5}, "atoms_in_ωB97X-D3(BJ)_Å": "Zn 0.000 0.000 0.000; Cl 0.863 -1.673 0.982; Cl -0.022 1.691 -1.283; C -2.151 0.333 1.337; C -2.499 -0.450 0.312; H -1.820 -0.091 2.280; H -2.213 1.415 1.264; H -2.461 -1.532 0.393; H -2.852 -0.026 -0.624", "run_times": ["ωB97X-D3(BJ) relaxations of a neutral species, with its vibrations, and its single points in four functionals and with spin–orbit coupling, and its ions at that structure, its Hartree–Fock orbitals and its dipole in small fields, in PySCF (9 atoms): 934 s on 4 vCPUs (AMD EPYC).", "ωB97X-D3(BJ) single points of a neutral and its cation, with the neutral's Hartree–Fock orbitals and G0W0 levels, in PySCF (9 atoms): 96 s on 4 vCPUs (Intel Xeon)."]}